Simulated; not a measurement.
{"formula": "CoPa2S6", "space_group": "P2_1/c", "property": "Bader charges", "method": {"name": "r²SCAN, with Bader's analysis of the density", "program": "our DFT code", "known_error": "In our tests on over 100 crystals, our DFT code's and VASP's mean charges of an element differed by 0.01 e in the median, and by about 0.3 e at most, in perchlorates, where our DFT code's match a calculation with all the electrons."}, "notes": ["Sites are numbered by element in the order of the structure's list, and are given only where an element's atoms differ by 0.05 e or more.", "A Bader charge is not an oxidation state: in a salt it's usually smaller, and in an alloy it also counts how the atoms share the space.", "Our own script averages the atoms' charges, and gives any maximum of the density on a bond between two like atoms of a non-metal or metalloid to those atoms.", "The values leave out spin–orbit coupling.", "The remaining notes are on the crystal's structure and ground state.", "Few compounds of Pa have been made, so a missing competing phase is likelier than usual.", "r²SCAN can choose the wrong magnetic order, or give one to a crystal that really has none."], "caution": "The crystal's structure or ground state is in some doubt; see the notes after the results.", "values": {"mean_charges_e": {"Co": 0.75, "Pa": 2.33, "S": -0.9}, "charges_of_unlike_sites_e": {"S1": -0.95, "S2": -0.89, "S3": -0.86}, "mean_basin_volumes_Å3": {"Co": 9.7, "Pa": 17.8, "S": 21.8}}, "structure": {"cell": {"a": 5.93, "b": 7.01, "c": 10.291, "beta": 124.49}, "sites": [["Co", "2a", 0, 0, 0], ["Pa", "4e", 0.191, 0.1288, 0.7456], ["S", "4e", 0.0961, 0.18, 0.4403], ["S", "4e", 0.2768, 0.6625, 0.4475], ["S", "4e", 0.3803, 0.029, 0.2485]], "relaxed_in": "r²SCAN", "starting_structure": "a calculated one from the Alexandria database"}, "ground_state": {"method": "r²SCAN", "program": "our DFT code", "energy_above_hull_meV_per_atom": 0, "magnetic_order": "ferromagnetic"}, "notes_on_the_results": {"notes": ["The remaining notes are on the crystal's structure and ground state.", "Without a U, the gap in r²SCAN of a compound with moments on an open d shell can be several times too narrow."]}, "run_times": {"this_property": ["Our DFT code, r²SCAN single point with Bader charges (18 atoms, 128 k-points, spin-polarised): 78 s on 16 vCPUs (Intel Xeon)."]}}